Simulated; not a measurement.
{"formula": "Ba2MgBi2", "space_group": "Cmc2_1", "property": "point defect", "of": {"defect": "Mg vacancy"}, "method": {"name": "r²SCAN+rVV10 supercell at one k-point, searched from several starting structures in PBEsol, corrected for its size, and set against HSE06's band edges", "program": "VASP 6.6.1, with our DFT code for the band edges and the permittivity, and pydefect 0.10.1 for the correction"}, "notes": ["Charges from +4 to −2 were calculated, in a supercell of 50 atoms whose images lie 12.9 Å apart. There, at one mean-value k-point, away from Γ, VASP relaxed 30 defect structures with PBEsol, and then, with r²SCAN+rVV10, the best at each charge that the defect held. A relaxation stops, often at its first step in the second functional, once it is predicted to gain under 4 meV more in the first or 8 meV in the second, and that gain is counted. One that runs out of steps may have up to 50 meV left. The size correction (after Kumagai and Oba) uses a static permittivity of 16.1 to 16.4 by axis.", "At a charge of 0 or above, the vacancy's holes can bond the anions around it in many ways. So further starting structures brought those anions together, or moved one towards the empty site. The most promising new structures, if any, were also relaxed in r²SCAN+rVV10, and count where it finds them clearly lower. A still lower one isn't ruled out.", "The remaining notes are on the crystal's structure and ground state.", "The ground state's two gaps alone don't show whether spin–orbit coupling has inverted the bands.", "Without spin–orbit coupling, the gap in r²SCAN+rVV10 of a compound of Pb, Bi or Po can be far wider than the real one, as it is in PbTe and Bi₂Te₃.", "With spin–orbit coupling a gap in r²SCAN+rVV10 is usually too narrow, unless the bands are inverted, so it needn't be nearer the real one than the gap without."], "caution": "Some of these results are doubtful; see the notes after them.", "values": {"host_band_gap_eV": 0.95, "stable_charges": [0, -1, -2], "further_charges_may_be_stable": true, "transition_levels": [{"charges": "0/-1", "above_valence_band_eV": null, "below_conduction_band_eV": null}, {"charges": "-1/-2", "above_valence_band_eV": 0.16, "below_conduction_band_eV": 0.8}], "formation_energy_with_fermi_level_at_valence_band_top_eV": {"0": null, "-1": 1.85, "-2": 2.01}, "formation_energy_with_fermi_level_in_mid_gap_eV": 1.06, "growth_for_these_energies": {"favours_the_defect": "most", "chemical_potentials_from_elements_at_0_K_eV": {"Mg": -0.68}, "in_equilibrium_with": ["solid BaMg₂Bi₂ from the Materials Project", "solid Ba₁₁Bi₁₀ (structure by analogy)"]}, "opposite_growth": {"chemical_potentials_from_elements_at_0_K_eV": {"Mg": 0.0}, "in_equilibrium_with": ["elemental Mg"], "adds_to_formation_energy_eV": 0.68}, "unpaired_electrons": {"-1": 1, "-2": 0}}, "structure": {"cell": {"a": 4.996, "b": 18.659, "c": 8.538}, "sites": [["Ba", "4a", 0, 0.0325, 0], ["Ba", "4a", 0, 0.205, 0.3254], ["Mg", "4a", 0, 0.4076, 0.148], ["Bi", "4a", 0, 0.1686, 0.7278], ["Bi", "4a", 0, 0.4372, 0.7929]], "relaxed_in": "r²SCAN+rVV10", "starting_structure": "a calculated one from the Open Quantum Materials Database"}, "ground_state": {"method": "r²SCAN+rVV10", "program": "our DFT code", "energy_above_hull_meV_per_atom": 0, "magnetic_order": "none"}, "notes_on_the_results": {"notes": ["Aligned by the mean electrostatic potential, HSE06's valence-band top lies 0.16 eV below r²SCAN+rVV10's, and its conduction-band bottom level with r²SCAN+rVV10's, whose gap is 0.79 eV with the supercell's settings. These values leave out spin–orbit coupling, which narrows the ground state's gap by 0.42 eV. Unless it is said below, a deep level stays put while those edges move, so its depth changes by that edge's shift.", "The level (0/−1) isn't given: a further hole may well be held like the one before it, but this method can't show how deeply. At a charge of −1 the hole has a wide orbital made of the band's own states, so that hole's energy is counted from the valence-band top, and moves with it from r²SCAN to HSE06.", "At a charge of −2, its 4 nearest Bi (at first 2.95 to 3.15 Å away) move about 0.15 Å outwards. At a charge of −1, with one unpaired electron, its 4 nearest Bi (at first 2.95 to 3.15 Å away) move by up to 0.2 Å outwards. At a charge of +2, one Bi atom nearby moves 3.5 Å, into the empty site, and then has 3 Bi at 3.16 to 3.22 Å and 2 Ba at 3.67 Å.", "The following capture's numbers are only for information, and aren't settled, since the energy of one of its two charges isn't. At a charge of +2 the defect can capture an electron from the conduction-band bottom, which frees 0.71 eV. The atoms then move, by 4.8 amu^½ Å in mass-weighted distance, and give 0.25 eV to phonons, so the emission peaks at 0.46 eV. Of that relaxation, 0.05 eV is the correction for the cell's size, mostly for the ions' polarisation beyond it. The motion and its forces are only those within the cell. By the forces that set off that motion, the phonons' mean energy is 11 meV, and so the Huang–Rhys factor is 21. That makes the band 0.13 eV wide at half its height in the cold, and 0.27 eV at 300 K. The two states' parabolas cross 0.22 eV up, which is the classical barrier to capture without light. Any error in HSE06's gap passes into these energies. This capture is at the level (+2/+1), 0.25 eV above the valence-band top and 0.71 eV below the conduction-band bottom. That isn't among the levels above, since the state at a charge of +1 misses being stable by 0.24 eV where it comes nearest. In that state, with one unpaired electron and 68% of the atoms' spin on four Ba, one Mg and three Bi, one Bi atom nearby moves 3.6 Å, into the empty site, and then has 3 Bi at 3.17 to 3.20 Å and 5 Ba at 3.71 to 3.86 Å.", "These further numbers aren't settled. By r²SCAN+rVV10's own states, at +4, +3, +2, +1, 0, −1 and −2, (0/−1) lies 0.04 eV inside the valence band, and (+2/−1) lies 0.01 eV above the valence-band top. A carrier in a wide orbital is counted from its band edge there, and moves with it from r²SCAN to HSE06. The energy of so spread a hole depends on the cell. At its one k-point, the perfect crystal's highest filled level lies 0.20 eV below the valence-band top.", "Whether a charge more positive than 0 is stable isn't known, since that turns on an energy that this method can't give.", "These numbers aren't settled, and are only for information. With the Fermi level at the valence-band top, the formation energy came out at 2.24 eV at a charge of +4, 1.90 eV at +3, 1.81 eV at +2, 2.06 eV at +1 and 1.83 eV or less at 0. A bound isn't a run's energy, but that of the next charge with a weakly bound carrier added.", "At a charge of +2 it has in effect become Bi on Mg's site beside a vacancy of Bi. No barrier to that change was calculated, so a plain vacancy may persist, with other levels. Only the nearest neighbours are listed, so longer bonds may be left out.", "Another form of this crystal is 3 meV per atom lower, so this one may be unstable to a distortion that this supercell can't hold."], "on_the_method": {"known_error": "This sort of defect wasn't checked systematically, but donors' levels deeper than 0.1 eV were 0.4 eV from measured ones on average, and anion vacancies' 0.6 eV; formation energies were 0.5 eV off for Schottky and Frenkel pairs, nearly all in halides, and a like calculation of neutral oxygen vacancies was 0.8 eV off."}}, "run_times": {"this_property": ["Our DFT code, r²SCAN single point, 2 runs (10 atoms): 17 s (24 k-points) and 34 s (144 k-points) on 4 vCPUs (AMD EPYC).", "Our DFT code, r²SCAN single point with band energies (10 atoms, 60 k-points, bands at 102 k-points): 25 s on 16 vCPUs (AMD EPYC).", "Our DFT code, r²SCAN single point with band energies (10 atoms, 60 k-points, bands at 11 k-points): 23 s on 4 vCPUs (AMD EPYC).", "Our DFT code, HSE06 single point with band energies (10 atoms, 48 k-points, bands at 2 k-points): 2.0 min on 32 vCPUs (AMD EPYC).", "Our DFT code, r²SCAN single point with band energies (10 atoms, 48 k-points, bands at 4 k-points): 14 s on 4 vCPUs (Intel Xeon).", "Our DFT code, r²SCAN DFPT Γ-point phonons, permittivity and Born charges with their ground state (10 atoms, 60 k-points, 540-point k-mesh for the density and further k-points of its own for the field's response): 3.2 min on 16 vCPUs (AMD EPYC).", "pydefect, finite-size charge corrections, 32 runs: 2 to 3 s each on 4 vCPUs (AMD EPYC), summing to 80 s.", "Its runs, timed or not, include those on the perfect crystal, and any on an element, but not those behind its hull of competing phases."]}}